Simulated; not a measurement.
{"formula": "Ti3VN4", "space_group": "Cmmm", "property": "band gap", "method": {"name": "HSE06, without phonons or spin–orbit coupling", "program": "dft", "known_error": "In our tests HSE06 left no gap in two magnets that are measured to have one of about 1 eV or more."}, "notes": ["The calculation keeps the crystal's symmetry, so it could miss a gap that needs orbitals or charges to order, or atoms to pair.", "The remaining notes are on the crystal's structure and ground state.", "r²SCAN can give a metal moments that are too large, or that the real one lacks, and can choose the wrong order."], "structure": {"cell": {"a": 5.97, "b": 8.435, "c": 2.982}, "sites": [["Ti", "2a", 0, 0, 0], ["Ti", "4f", 0.25, 0.25, 0.5], ["V", "2b", 0.5, 0, 0], ["N", "4h", 0.2469, 0, 0.5], ["N", "4i", 0, 0.2493, 0]], "relaxed_in": "r²SCAN", "starting_structure": "a calculated one from the Alexandria database"}, "values": {"band_gap_eV": 0.0}, "ground_state": {"method": "r²SCAN", "program": "dft", "energy_above_hull_meV_per_atom": 10, "band_gap_eV": 0.0, "magnetic_order": "antiferromagnetic"}, "run_times": {"this_property": ["HSE06 single point with band energies, 2 runs (16 atoms, 5×5×5 k-mesh, bands at 8 k-points, spin-polarised): 5.2 to 5.5 min each on 16 vCPUs (AMD EPYC).", "PBEsol+U single point, 3 runs (16 atoms, 16 k-points, spin-polarised): 8 to 15 s each on 4 vCPUs, summing to 31 s.", "PBEsol+U search for the lowest filling of the orbitals (16 atoms, 16 k-points, spin-polarised, light settings): 29 s on 4 vCPUs (Intel Xeon).", "PBEsol+U single point (16 atoms, 16 k-points, spin-polarised): 12 s on 4 vCPUs (Intel Xeon).", "Together these used 2.9 vCPU-hours."]}}